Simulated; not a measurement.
{"formula": "Tl5InO4", "space_group": "C2/m", "property": "electric field gradients and quadrupole couplings", "method": {"name": "r²SCAN+rVV10", "program": "dft", "known_error": "In our tests on 74 crystals, 83 quadrupole couplings of various elements lay typically 10% from the measured ones, and within 25% four times in five, though small ones can be far off."}, "notes": ["The gradients are for atoms at rest. Vzz is the tensor's principal value of largest size. A coupling is the size of eQVzz/h, for the isotope's tabulated quadrupole moment Q (Stone, IAEA, INDC(NDS)-0833, 2021). A site's number counts its element's sites in the structure's order.", "Spin–orbit coupling is left out, which can move the gradients at and beside Tl and In. In our tests it moved some heavy elements' by next to nothing, and Bi's in Bi₂Se₃ by over half.", "We haven't compared a gradient at Tl1, Tl2 and Tl3 with measurement, so the known error doesn't cover it.", "The remaining notes are on the crystal's structure and ground state.", "The gap of an oxide of Zn, Cd, In or tetravalent Sn in r²SCAN+rVV10 is often half the real one."], "values": {"sites": {"Tl1": {"Vzz_1e21_V_per_m2": 15.9, "asymmetry": 0.73}, "Tl2": {"Vzz_1e21_V_per_m2": -22.4, "asymmetry": 0.18}, "Tl3": {"Vzz_1e21_V_per_m2": -24.0, "asymmetry": 0.61}, "In": {"Vzz_1e21_V_per_m2": 5.47, "asymmetry": 0.06, "Vzz_axis": "along c", "isotope": "115In", "quadrupole_coupling_size_MHz": 102, "highest_NQR_line_MHz": 17.0}, "O1": {"Vzz_1e21_V_per_m2": 0.38, "asymmetry": 0.54, "isotope": "17O", "quadrupole_coupling_size_MHz": 0.238, "highest_NQR_line_MHz": 0.068}, "O2": {"Vzz_1e21_V_per_m2": 1.58, "asymmetry": 0.31, "isotope": "17O", "quadrupole_coupling_size_MHz": 0.978, "highest_NQR_line_MHz": 0.288}}}, "structure": {"cell": {"a": 16.107, "b": 3.368, "c": 7.508, "beta": 102.33}, "sites": [["Tl", "2a", 0, 0, 0], ["Tl", "4i", 0.3363, 0, 0.2], ["Tl", "4i", 0.3458, 0, 0.6762], ["In", "2c", 0, 0, 0.5], ["O", "4i", 0.1382, 0, 0.5484], ["O", "4i", 0.4948, 0, 0.3041]], "relaxed_in": "r²SCAN+rVV10", "starting_structure": "a calculated one from the Alexandria database"}, "ground_state": {"method": "r²SCAN+rVV10", "program": "dft", "energy_above_hull_meV_per_atom": 22, "magnetic_order": "none"}, "notes_on_the_results": {"notes": ["By Löwdin's projections, In's p orbital along the axis of Vzz holds 0.40 electrons, and the two across it 0.41 each on average. These counts move charge from anions to cations, so they compare only between sites with like neighbours, and to about 0.03 electron. In our tests an imbalance of under 0.2 electron followed the gradient poorly."]}, "run_times": {"this_property": ["r²SCAN+rVV10 single point with electric field gradients (10 atoms, 192 k-points): 23 s on 4 vCPUs (Intel Xeon).", "r²SCAN+rVV10 single point (10 atoms, 192 k-points): 40 s on 4 vCPUs (Intel Xeon).", "Together these used 4.2 vCPU-minutes."]}}